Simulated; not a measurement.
{"material": "amorphous SiO₂/largely crystalline HfO₂ with an oxide layer of 75% Pa and 25% In", "family": "dipole layers between amorphous silica and largely crystalline hafnia", "design": {"dopant": "In", "codopant": "Pa", "share": 75}, "added_cations_1e14_per_cm2": {"In": 1.81, "Pa": 5.44}, "method": "Learned potentials made this structure. NEP89 quenched the two films, and PET-MAD relaxed them, and then, with every mass set to 25 u, melted the middle of the stack at 5000 K, held it at 3200 K for 4.5 ps, cooled it to 1400 K in 9 ps and then to 100 K, and relaxed it. r²SCAN at 500 eV (PAW, Γ point, dipole correction) then relaxed it for up to 12 steps, towards 0.12 eV/Å. Atoms tagged 0 stayed where the potentials put them, and those tagged 2 moved as one body. The undoped stacks' and crystalline oxides' values were calculated beforehand in the DFT code, with the same PAW files. A threshold shift is the vacuum step of a blank, which is the same stack with a layer of HfO₂, less this stack's.", "check_against_measurements": "This method missed its check: for six elements, differences between mean shifts were 0.32 V off, where 0.25 was allowed and predicting no change gives 0.44. That supports a large change's direction, and not its size. The other quantities are unchecked. No measured shift was compared for In. No measured shift was compared for Pa.", "limits": "There is no silicon channel, gate metal or fixed charge, and the layer was put at the interface by hand. The potentials have no explicit long-range electrostatics. PET-MAD's energies favour large dipoles more than r²SCAN's do, so it probably exaggerates differences between layers. The slab's free faces can set its gap. The melt's height is fixed by an assumed volume for each oxide, which the added thickness mostly repeats.", "note": "This is one small glass. Its step scatters from glass to glass by 0.6 to 1.2 V, depending on the layer, so only the mean of many is a prediction. A state's shares are as the DFT code divides it among the atoms, and another division would give other shares.", "zero_of_the_shifts": "The blank only adds HfO₂ to HfO₂, which should shift nothing, yet its vacuum step lies 0.26 ± 0.05 V from that of the stack with no layer, for an unknown cause. So the zero of these shifts is unsure by about that much, and those from the blank were mostly more negative than the measured ones. This layer's mean shift is negative from the blank and positive from the stack with no layer, so the calculation doesn't show which way it moves a threshold.", "threshold_shift_of_all_cells_V": {"mean": -0.176, "standard_error": 0.06, "cells": 127, "mean_from_the_stack_with_no_layer": 0.085}, "r2SCAN": {"vacuum_step_hafnia_less_silica_eV": -0.283, "slab_gap_eV": 2.324, "highest_filled_state_shares": {"O": 0.95, "Si": 0.0, "Hf": 0.05, "Pa": 0.0, "In": 0.0}, "lowest_empty_state_shares": {"O": 0.1, "Si": 0.0, "Hf": 0.0, "Pa": 0.9, "In": 0.0}, "threshold_shift_V": -1.266, "largest_force_left_eV_per_angstrom": 0.104, "dopants": {"In": {"effective_coordination_number": 4.45, "oxygen_bond_angstrom": 2.094, "share_of_its_oxygens_on_Si": 0.22, "share_of_its_oxygens_on_Hf": 0.67}, "Pa": {"effective_coordination_number": 5.12, "oxygen_bond_angstrom": 2.172, "share_of_its_oxygens_on_Si": 0.3, "share_of_its_oxygens_on_Hf": 0.63}}, "Si_O_Si_bridges": 43, "oxygens_on_one_Si": 10, "O_O_bonds": 0}, "structure_from_the_learned_potentials": {"cell_angstrom": [10.5, 10.5, 30.0], "elements": "O O Si O O O O O O O Si O O O Si Si O O Si Si O O Si Si O O Si O Si Si O Si Si Si Si Si O Si Si O Si O Si O O O O O Si O O O O O O Si O O O O O O O Si O O Si O O O O O Hf O O Hf O O O O O Hf Hf Hf O Hf O O O O Hf O O O Hf O O Hf Hf O O O O O O O Hf O O O Hf Hf Hf O O O O O O O O Hf O O O Hf Hf Hf O Hf O Hf O O Hf O O O O Hf Hf Hf O O O Pa O O Pa Pa O O O O Pa In O O O O O O O O O Pa Pa O In O", "tags": "01011101001011010000100101111100011100000000010100001111011111011111100021121221221111222221221111221121121221112112212122112112122221121122122111111111111111111111111111", "positions_angstrom": [[8.918, 8.432, 8.602], [4.45, 5.437, 12.622], [9.775, 1.052, 7.368], [7.019, 10.224, 11.215], [0.136, 8.638, 10.542], [5.137, 1.548, 11.383], [4.837, 8.443, 8.2], [0.595, 5.295, 11.547], [6.283, 1.078, 8.816], [0.777, 1.049, 6.781], [8.202, 6.146, 11.992], [5.702, 6.305, 5.771], [0.52, 0.54, 11.416], [5.123, 6.576, 10.223], [7.134, 6.383, 6.644], [0.391, 9.508, 11.872], [3.78, 4.45, 5.516], [2.109, 9.531, 5.656], [1.842, 8.138, 6.497], [5.511, 2.351, 8.17], [9.326, 6.334, 13.155], [2.535, 3.349, 7.47], [4.111, 5.93, 6.167], [8.6, 3.436, 10.641], [6.579, 3.515, 7.947], [5.132, 0.063, 13.467], [0.34, 1.574, 10.211], [8.103, 1.244, 13.598], [4.638, 1.529, 12.931], [9.745, 7.58, 9.722], [4.159, 5.885, 7.791], [8.142, 3.76, 7.669], [2.794, 3.078, 9.039], [2.263, 1.617, 14.616], [1.45, 5.77, 10.266], [0.233, 5.445, 13.128], [8.94, 2.442, 7.069], [2.239, 0.499, 6.354], [9.228, 8.556, 7.011], [8.087, 7.658, 6.242], [5.133, 6.892, 8.634], [8.111, 5.044, 6.644], [3.501, 2.99, 6.206], [4.367, 2.756, 9.239], [4.866, 2.257, 6.696], [10.074, 2.821, 10.909], [2.849, 6.98, 5.848], [6.735, 6.783, 12.386], [3.508, 9.333, 8.529], [3.264, 0.193, 7.635], [6.653, 6.576, 8.186], [2.259, 8.384, 8.066], [8.611, 6.945, 10.664], [0.316, 6.419, 9.252], [5.252, 2.67, 13.924], [2.977, 8.378, 11.326], [0.204, 7.961, 6.554], [2.312, 4.514, 9.718], [7.539, 2.256, 10.729], [0.683, 1.175, 14.671], [4.331, 8.036, 12.199], [4.4, 2.445, 17.426], [8.663, 4.085, 9.18], [6.464, 1.078, 10.521], [3.364, 9.454, 10.144], [8.128, 4.55, 11.714], [5.176, 6.648, 11.85], [1.815, 1.959, 9.658], [0.02, 4.036, 13.839], [9.102, 10.183, 6.759], [2.8, 1.732, 5.423], [9.939, 0.973, 8.988], [10.404, 8.017, 24.15], [2.978, 7.581, 18.527], [0.387, 9.743, 18.774], [6.903, 2.77, 24.153], [6.618, 10.355, 18.68], [1.656, 4.063, 24.524], [3.403, 1.294, 22.763], [1.724, 8.054, 20.813], [10.402, 9.269, 22.567], [3.404, 2.768, 24.15], [2.502, 3.489, 17.44], [10.4, 8.752, 20.516], [9.185, 4.613, 18.328], [8.589, 6.587, 18.513], [8.654, 1.624, 24.577], [3.403, 6.545, 22.765], [6.905, 6.544, 22.764], [8.652, 9.313, 24.525], [8.654, 5.432, 23.052], [8.675, 9.501, 15.445], [10.404, 6.547, 22.761], [1.652, 1.622, 24.575], [8.963, 2.594, 18.011], [5.184, 5.335, 20.958], [4.965, 8.923, 16.99], [10.485, 4.559, 20.126], [3.404, 8.018, 24.152], [5.153, 1.622, 24.576], [1.519, 0.063, 20.997], [0.002, 6.696, 19.5], [10.403, 1.296, 22.764], [6.696, 5.572, 18.813], [5.142, 10.411, 20.938], [5.154, 6.872, 24.577], [3.55, 4.18, 20.466], [6.903, 9.268, 22.568], [10.403, 4.019, 22.57], [2.581, 3.079, 15.314], [6.978, 9.393, 20.431], [7.048, 9.59, 16.799], [6.905, 8.017, 24.152], [1.752, 5.05, 20.968], [1.202, 4.745, 18.38], [5.149, 4.063, 24.525], [8.65, 4.064, 24.527], [7.197, 2.742, 18.818], [6.904, 1.295, 22.765], [4.085, 7.139, 15.002], [8.656, 6.872, 24.577], [5.153, 0.182, 23.052], [3.188, 0.047, 18.991], [2.614, 2.699, 19.446], [3.403, 4.018, 22.567], [1.373, 1.109, 19.303], [6.755, 4.165, 20.328], [1.652, 0.183, 23.049], [8.301, 2.991, 16.065], [5.153, 5.433, 23.052], [5.153, 9.312, 24.525], [8.652, 0.183, 23.052], [6.903, 4.017, 22.569], [3.92, 4.951, 18.588], [3.348, 9.055, 20.365], [1.652, 9.313, 24.523], [9.948, 7.472, 17.179], [8.599, 5.046, 20.865], [3.404, 9.267, 22.567], [10.404, 2.768, 24.153], [1.3, 6.729, 17.754], [1.653, 5.433, 23.052], [1.652, 6.872, 24.577], [8.699, 10.307, 20.94], [9.693, 9.311, 12.912], [4.992, 6.815, 18.16], [1.555, 6.116, 13.781], [1.596, 8.58, 16.287], [5.968, 2.812, 15.992], [3.371, 5.217, 14.514], [2.404, 5.482, 16.412], [9.005, 0.564, 17.374], [3.037, 0.446, 15.446], [2.998, 1.664, 13.133], [0.038, 9.802, 16.548], [4.99, 1.22, 19.135], [2.454, 6.98, 10.701], [1.905, 9.04, 12.364], [1.118, 1.91, 17.393], [5.151, 2.845, 20.43], [6.19, 0.772, 15.968], [8.386, 7.946, 20.022], [6.372, 8.773, 14.804], [5.153, 4.727, 15.859], [7.168, 7.694, 17.499], [4.212, 9.209, 15.045], [7.592, 9.817, 13.328], [5.195, 8.039, 19.898], [9.522, 2.439, 14.445], [10.262, 2.532, 19.671]]}, "structure_after_r2SCAN": {"cell_angstrom": [10.5, 10.5, 30.0], "elements": "O O Si O O O O O O O Si O O O Si Si O O Si Si O O Si Si O O Si O Si Si O Si Si Si Si Si O Si Si O Si O Si O O O O O Si O O O O O O Si O O O O O O O Si O O Si O O O O O Hf O O Hf O O O O O Hf Hf Hf O Hf O O O O Hf O O O Hf O O Hf Hf O O O O O O O Hf O O O Hf Hf Hf O O O O O O O O Hf O O O Hf Hf Hf O Hf O Hf O O Hf O O O O Hf Hf Hf O O O Pa O O Pa Pa O O O O Pa In O O O O O O O O O Pa Pa O In O", "tags": "01011101001011010000100101111100011100000000010100001111011111011111100021121221221111222221221111221121121221112112212122112112122221121122122111111111111111111111111111", "positions_angstrom": [[8.918, 8.432, 8.602], [4.641, 5.352, 12.543], [9.775, 1.052, 7.368], [7.02, 10.138, 11.105], [0.259, 8.654, 10.407], [5.202, 1.527, 11.359], [4.837, 8.443, 8.2], [0.578, 5.313, 11.448], [6.283, 1.078, 8.816], [0.777, 1.049, 6.781], [8.313, 6.122, 11.991], [5.702, 6.305, 5.771], [0.548, 0.517, 11.4], [5.166, 6.595, 10.216], [7.134, 6.383, 6.644], [0.43, 9.464, 11.789], [3.78, 4.45, 5.516], [2.109, 9.531, 5.656], [1.842, 8.138, 6.497], [5.511, 2.351, 8.17], [9.43, 6.23, 13.173], [2.535, 3.349, 7.47], [4.111, 5.93, 6.167], [8.607, 3.417, 10.63], [6.579, 3.515, 7.947], [5.161, -0.054, 13.389], [0.348, 1.564, 10.206], [8.155, 1.08, 13.34], [4.698, 1.428, 12.896], [9.813, 7.579, 9.672], [4.159, 5.885, 7.791], [8.142, 3.76, 7.669], [2.794, 3.078, 9.039], [2.295, 1.431, 14.443], [1.471, 5.772, 10.194], [0.342, 5.337, 13.055], [8.94, 2.442, 7.069], [2.239, 0.499, 6.354], [9.228, 8.556, 7.011], [8.087, 7.658, 6.242], [5.133, 6.892, 8.634], [8.111, 5.044, 6.644], [3.501, 2.99, 6.206], [4.367, 2.756, 9.239], [4.866, 2.257, 6.696], [10.08, 2.803, 10.923], [2.849, 6.98, 5.848], [6.846, 6.829, 12.342], [3.508, 9.333, 8.529], [3.264, 0.193, 7.635], [6.653, 6.576, 8.186], [2.259, 8.384, 8.066], [8.744, 6.939, 10.683], [0.361, 6.416, 9.154], [5.247, 2.592, 13.913], [3.01, 8.333, 11.302], [0.204, 7.961, 6.554], [2.34, 4.51, 9.702], [7.578, 2.215, 10.7], [0.736, 0.941, 14.428], [4.344, 7.963, 12.224], [4.519, 2.178, 17.15], [8.663, 4.085, 9.18], [6.503, 1.037, 10.49], [3.395, 9.436, 10.15], [8.13, 4.539, 11.697], [5.279, 6.631, 11.826], [1.814, 1.958, 9.646], [0.122, 3.894, 13.68], [9.102, 10.183, 6.759], [2.8, 1.732, 5.423], [9.939, 0.973, 8.988], [10.527, 7.688, 23.837], [3.126, 7.287, 18.224], [0.531, 9.446, 18.41], [7.026, 2.441, 23.839], [6.744, 10.108, 18.435], [1.779, 3.734, 24.211], [3.526, 0.965, 22.45], [1.845, 7.763, 20.476], [10.525, 8.94, 22.253], [3.526, 2.439, 23.837], [2.595, 3.253, 17.216], [10.531, 8.483, 20.2], [9.333, 4.358, 18.018], [8.681, 6.319, 18.187], [8.777, 1.295, 24.264], [3.526, 6.216, 22.452], [7.028, 6.215, 22.451], [8.775, 8.984, 24.211], [8.777, 5.103, 22.739], [8.681, 9.238, 15.164], [10.527, 6.218, 22.448], [1.775, 1.293, 24.262], [9.235, 2.336, 17.667], [5.332, 4.994, 20.642], [4.992, 8.837, 16.747], [10.596, 4.288, 19.861], [3.527, 7.69, 23.839], [5.276, 1.293, 24.263], [1.536, -0.237, 20.679], [0.097, 6.442, 19.176], [10.526, 0.967, 22.451], [6.813, 5.292, 18.491], [5.238, 10.052, 20.625], [5.277, 6.543, 24.263], [3.686, 3.858, 20.187], [7.026, 8.939, 22.255], [10.526, 3.69, 22.257], [2.568, 2.9, 15.128], [7.104, 9.072, 20.146], [7.087, 9.366, 16.554], [7.028, 7.688, 23.838], [1.887, 4.744, 20.657], [1.308, 4.502, 18.118], [5.272, 3.734, 24.212], [8.773, 3.735, 24.213], [7.336, 2.533, 18.292], [7.027, 0.966, 22.452], [4.228, 6.893, 15.0], [8.779, 6.543, 24.264], [5.276, -0.147, 22.738], [3.267, -0.245, 18.724], [2.733, 2.381, 19.158], [3.526, 3.69, 22.254], [1.456, 0.814, 19.024], [6.89, 3.859, 19.991], [1.775, -0.146, 22.736], [8.488, 2.777, 15.773], [5.276, 5.104, 22.739], [5.276, 8.984, 24.212], [8.775, -0.146, 22.738], [7.026, 3.688, 22.256], [4.015, 4.661, 18.325], [3.498, 8.699, 20.026], [1.774, 8.984, 24.21], [10.061, 7.271, 16.857], [8.7, 4.762, 20.546], [3.526, 8.938, 22.254], [10.526, 2.439, 23.839], [1.416, 6.489, 17.498], [1.776, 5.104, 22.739], [1.775, 6.543, 24.264], [8.821, 9.994, 20.613], [9.684, 9.184, 12.735], [5.112, 6.472, 17.767], [1.738, 5.91, 13.657], [1.771, 8.346, 15.93], [6.205, 2.652, 15.964], [3.564, 4.984, 14.386], [2.548, 5.254, 16.209], [9.14, 0.246, 17.091], [3.066, 0.272, 15.29], [3.049, 1.527, 12.983], [0.094, 9.485, 16.224], [5.057, 0.881, 18.85], [2.502, 6.954, 10.643], [1.927, 8.979, 12.34], [1.059, 1.742, 17.16], [5.313, 2.523, 20.083], [6.442, 0.652, 15.782], [8.491, 7.653, 19.689], [6.329, 8.643, 14.611], [5.277, 4.587, 15.809], [7.206, 7.413, 17.185], [4.126, 8.975, 14.888], [7.574, 9.662, 13.2], [5.332, 7.69, 19.507], [9.625, 2.239, 14.096], [10.364, 2.273, 19.435]]}, "run_times": ["melt and quench of 2 cells with the learned potential PET-MAD, 64 runs (170 atoms): 4,447 to 6,312 s each on 4 vCPUs (AMD EPYC).", "r²SCAN relaxation, 128 runs (170 atoms): 335 to 3,341 s each on 16 vCPUs (AMD EPYC, Intel Xeon).", "HSE06 single point, 4 runs (170 atoms): 583 to 734 s each on 16 vCPUs (AMD EPYC)."]}